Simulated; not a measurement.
{"series": "recombinative desorption, as the cover of the other sites changes (reaction: F* + H* → HF(g); crystal: Si; face: (001)-2×1; at the two atoms of one dimer (Si–F and Si–H))", "what_changes": "the cover of the other sites", "about": "These values are gathered from the members' own records, and the series may have further members that aren't given here. A pair of members is compared in the methods that have both. The methods disagree on it if two put it in opposite orders, each by more than any stated margin, and it's otherwise too close to tell if one is within that margin. Signs are counted likewise. A percentage is null where the mean size is within the margin. Agreement between methods doesn't show that they're right.", "quantities": [{"quantity": "the barrier from the lowest earlier minimum on the surface to the saddle, in eV", "methods_and_checks": ["Plane-wave PAW DFT on slabs in VASP 6.6.1, with no zero-point terms. A learned potential proposed the structures, r²SCAN+rVV10 converged them, and any other method is a single point on those. This sort of step missed our check against measurements. Against 6 measured barriers to the desorption of H₂ from Si, Ge and diamond, and of HCl and HBr from Ge, with zero-point terms added and the lowest of our mechanisms for each, r²SCAN+rVV10 was off by 0.33 eV on average (15% of their mean size), and too high in 4. On the same structures the error was 0.34 eV (15%) in HSE06-D3(BJ), 0.43 eV (19%) in rev-vdW-DF2, 0.49 eV (21%) in RPBE. Of 8 differences over 0.3 eV between those cases, r²SCAN+rVV10 had the right sign in 8, and was off by 0.63 eV (39%) on average. Most of the references rest on desorption peaks with an assumed prefactor, and are uncertain by about 15%. The largest misses, on diamond, are each for one mechanism. These checks, and any counts of repeated searches, are from calculations in our DFT code, another code. On our DFT code's structures for 81 cases, VASP's barriers and energies differed from that code's by a mean 0.016 eV in r²SCAN+rVV10 (1.4% of their mean size), by 0.009 eV or less in HSE06-D3(BJ) and RPBE (under 1%), and by 0.031 eV in rev-vdW-DF2 (3%). In the 38 quickest of 64 cases that were repeated whole, r²SCAN+rVV10's values differed by a median 0.013 eV (1%). But three of those searches ended with another path or site, and had values up to fourfold, or 1.5 eV, apart. RPBE has no dispersion term, so can put a state that dispersion binds, as it does a large adsorbed molecule, far too high. The methods' agreement is therefore also counted without it. A value “on a cluster” is a hybrid's on the slab, corrected to the named method on a cluster that is cut from it, and so isn't independent of that hybrid's."], "members": [{"member": "Cl", "note": "Its own record lists a doubt. Its saddle is very loose, or another motion's.", "r²SCAN+rVV10": 2.85, "CCSD(T) on a cluster": 2.88, "HSE06-D3(BJ)": 2.73, "rev-vdW-DF2": 2.58, "RPBE": 2.58, "ωB97M-V on a cluster": 2.82}, {"member": "H", "note": "Its own record lists a doubt. Its saddle is very loose, or another motion's.", "r²SCAN+rVV10": 2.95, "CCSD(T) on a cluster": 2.96, "HSE06-D3(BJ)": 2.77, "rev-vdW-DF2": 2.67, "RPBE": 2.59, "ωB97M-V on a cluster": 2.98}], "agreement": {"margin": 0.03, "all methods but CCSD(T) on a cluster and RPBE and ωB97M-V on a cluster": {"on_each_member's_sign": {"agree": 2, "disagree": 0}, "on_each_pair's_order": {"agree": 1, "disagree": 0}}, "all methods": {"on_each_member's_sign": {"agree": 2, "disagree": 0}, "on_each_pair's_order": {"agree": 0, "disagree": 0, "too_close_to_tell": 1}}, "HSE06-D3(BJ) against r²SCAN+rVV10": {"on_each_member's_sign": {"agree": 2, "disagree": 0}, "on_each_pair's_order": {"agree": 1, "disagree": 0}, "mean_difference": -0.15, "mean_absolute_difference_as_percent_of_the_mean_size": 5.2, "mean_absolute_difference_in_changes_between_members_as_percent_of_their_mean_size": 60.0}, "rev-vdW-DF2 against r²SCAN+rVV10": {"on_each_member's_sign": {"agree": 2, "disagree": 0}, "on_each_pair's_order": {"agree": 1, "disagree": 0}, "mean_difference": -0.275, "mean_absolute_difference_as_percent_of_the_mean_size": 9.5, "mean_absolute_difference_in_changes_between_members_as_percent_of_their_mean_size": 10.0}, "CCSD(T) on a cluster against r²SCAN+rVV10": {"on_each_member's_sign": {"agree": 2, "disagree": 0}, "on_each_pair's_order": {"agree": 1, "disagree": 0}, "mean_difference": 0.02, "mean_absolute_difference_as_percent_of_the_mean_size": 0.7, "mean_absolute_difference_in_changes_between_members_as_percent_of_their_mean_size": 20.0}, "RPBE against r²SCAN+rVV10": {"on_each_member's_sign": {"agree": 2, "disagree": 0}, "on_each_pair's_order": {"agree": 0, "disagree": 0, "too_close_to_tell": 1}, "mean_difference": -0.315, "mean_absolute_difference_as_percent_of_the_mean_size": 10.9, "mean_absolute_difference_in_changes_between_members_as_percent_of_their_mean_size": 90.0}, "ωB97M-V on a cluster against r²SCAN+rVV10": {"on_each_member's_sign": {"agree": 2, "disagree": 0}, "on_each_pair's_order": {"agree": 1, "disagree": 0}, "mean_difference": 0.0, "mean_absolute_difference_as_percent_of_the_mean_size": 1.0, "mean_absolute_difference_in_changes_between_members_as_percent_of_their_mean_size": 60.0}}}, {"quantity": "the largest rise on the whole way from the reactants to the products, any desorption included, in eV", "methods_and_checks": ["Plane-wave PAW DFT on slabs in VASP 6.6.1, with no zero-point terms. A learned potential proposed the structures, r²SCAN+rVV10 converged them, and any other method is a single point on those. This sort of step missed our check against measurements. Against 6 measured barriers to the desorption of H₂ from Si, Ge and diamond, and of HCl and HBr from Ge, with zero-point terms added and the lowest of our mechanisms for each, r²SCAN+rVV10 was off by 0.33 eV on average (15% of their mean size), and too high in 4. On the same structures the error was 0.34 eV (15%) in HSE06-D3(BJ), 0.43 eV (19%) in rev-vdW-DF2, 0.49 eV (21%) in RPBE. Of 8 differences over 0.3 eV between those cases, r²SCAN+rVV10 had the right sign in 8, and was off by 0.63 eV (39%) on average. Most of the references rest on desorption peaks with an assumed prefactor, and are uncertain by about 15%. The largest misses, on diamond, are each for one mechanism. These checks, and any counts of repeated searches, are from calculations in our DFT code, another code. On our DFT code's structures for 81 cases, VASP's barriers and energies differed from that code's by a mean 0.016 eV in r²SCAN+rVV10 (1.4% of their mean size), by 0.009 eV or less in HSE06-D3(BJ) and RPBE (under 1%), and by 0.031 eV in rev-vdW-DF2 (3%). In the 38 quickest of 64 cases that were repeated whole, r²SCAN+rVV10's values differed by a median 0.013 eV (1%). But three of those searches ended with another path or site, and had values up to fourfold, or 1.5 eV, apart. RPBE has no dispersion term, so can put a state that dispersion binds, as it does a large adsorbed molecule, far too high. The methods' agreement is therefore also counted without it. A value “on a cluster” is a hybrid's on the slab, corrected to the named method on a cluster that is cut from it, and so isn't independent of that hybrid's."], "members": [{"member": "Cl", "note": "Its own record lists a doubt.", "r²SCAN+rVV10": 3.24, "CCSD(T) on a cluster": 3.12, "HSE06-D3(BJ)": 3.03, "rev-vdW-DF2": 2.92, "RPBE": 2.66, "ωB97M-V on a cluster": 3.23}, {"member": "H", "note": "Its own record lists a doubt.", "r²SCAN+rVV10": 3.26, "CCSD(T) on a cluster": 3.14, "HSE06-D3(BJ)": 3.06, "rev-vdW-DF2": 2.95, "RPBE": 2.72, "ωB97M-V on a cluster": 3.26}], "agreement": {"margin": 0.03, "all methods but CCSD(T) on a cluster and RPBE and ωB97M-V on a cluster": {"on_each_member's_sign": {"agree": 2, "disagree": 0}, "on_each_pair's_order": {"agree": 0, "disagree": 0, "too_close_to_tell": 1}}, "all methods": {"on_each_member's_sign": {"agree": 2, "disagree": 0}, "on_each_pair's_order": {"agree": 0, "disagree": 0, "too_close_to_tell": 1}}, "HSE06-D3(BJ) against r²SCAN+rVV10": {"on_each_member's_sign": {"agree": 2, "disagree": 0}, "on_each_pair's_order": {"agree": 0, "disagree": 0, "too_close_to_tell": 1}, "mean_difference": -0.205, "mean_absolute_difference_as_percent_of_the_mean_size": 6.3, "mean_absolute_difference_in_changes_between_members_as_percent_of_their_mean_size": null}, "rev-vdW-DF2 against r²SCAN+rVV10": {"on_each_member's_sign": {"agree": 2, "disagree": 0}, "on_each_pair's_order": {"agree": 0, "disagree": 0, "too_close_to_tell": 1}, "mean_difference": -0.315, "mean_absolute_difference_as_percent_of_the_mean_size": 9.7, "mean_absolute_difference_in_changes_between_members_as_percent_of_their_mean_size": null}, "CCSD(T) on a cluster against r²SCAN+rVV10": {"on_each_member's_sign": {"agree": 2, "disagree": 0}, "on_each_pair's_order": {"agree": 0, "disagree": 0, "too_close_to_tell": 1}, "mean_difference": -0.12, "mean_absolute_difference_as_percent_of_the_mean_size": 3.7, "mean_absolute_difference_in_changes_between_members_as_percent_of_their_mean_size": null}, "RPBE against r²SCAN+rVV10": {"on_each_member's_sign": {"agree": 2, "disagree": 0}, "on_each_pair's_order": {"agree": 0, "disagree": 0, "too_close_to_tell": 1}, "mean_difference": -0.56, "mean_absolute_difference_as_percent_of_the_mean_size": 17.2, "mean_absolute_difference_in_changes_between_members_as_percent_of_their_mean_size": null}, "ωB97M-V on a cluster against r²SCAN+rVV10": {"on_each_member's_sign": {"agree": 2, "disagree": 0}, "on_each_pair's_order": {"agree": 0, "disagree": 0, "too_close_to_tell": 1}, "mean_difference": -0.005, "mean_absolute_difference_as_percent_of_the_mean_size": 0.2, "mean_absolute_difference_in_changes_between_members_as_percent_of_their_mean_size": null}}}, {"quantity": "the reaction energy, in eV", "methods_and_checks": ["Plane-wave PAW DFT on slabs in VASP 6.6.1, with no zero-point terms. A learned potential proposed the structures, r²SCAN+rVV10 converged them, and any other method is a single point on those. This sort of step missed our check against measurements. Against 6 measured barriers to the desorption of H₂ from Si, Ge and diamond, and of HCl and HBr from Ge, with zero-point terms added and the lowest of our mechanisms for each, r²SCAN+rVV10 was off by 0.33 eV on average (15% of their mean size), and too high in 4. On the same structures the error was 0.34 eV (15%) in HSE06-D3(BJ), 0.43 eV (19%) in rev-vdW-DF2, 0.49 eV (21%) in RPBE. Of 8 differences over 0.3 eV between those cases, r²SCAN+rVV10 had the right sign in 8, and was off by 0.63 eV (39%) on average. Most of the references rest on desorption peaks with an assumed prefactor, and are uncertain by about 15%. The largest misses, on diamond, are each for one mechanism. These checks, and any counts of repeated searches, are from calculations in our DFT code, another code. On our DFT code's structures for 81 cases, VASP's barriers and energies differed from that code's by a mean 0.016 eV in r²SCAN+rVV10 (1.4% of their mean size), by 0.009 eV or less in HSE06-D3(BJ) and RPBE (under 1%), and by 0.031 eV in rev-vdW-DF2 (3%). In the 38 quickest of 64 cases that were repeated whole, r²SCAN+rVV10's values differed by a median 0.013 eV (1%). But three of those searches ended with another path or site, and had values up to fourfold, or 1.5 eV, apart. RPBE has no dispersion term, so can put a state that dispersion binds, as it does a large adsorbed molecule, far too high. The methods' agreement is therefore also counted without it. A value “on a cluster” is a hybrid's on the slab, corrected to the named method on a cluster that is cut from it, and so isn't independent of that hybrid's."], "members": [{"member": "Cl", "note": "Its own record lists a doubt.", "r²SCAN+rVV10": 3.24, "CCSD(T) on a cluster": 3.12, "HSE06-D3(BJ)": 3.03, "rev-vdW-DF2": 2.92, "RPBE": 2.66, "ωB97M-V on a cluster": 3.23}, {"member": "H", "note": "Its own record lists a doubt.", "r²SCAN+rVV10": 3.26, "CCSD(T) on a cluster": 3.14, "HSE06-D3(BJ)": 3.06, "rev-vdW-DF2": 2.95, "RPBE": 2.72, "ωB97M-V on a cluster": 3.26}], "agreement": {"margin": 0.03, "all methods but CCSD(T) on a cluster and RPBE and ωB97M-V on a cluster": {"on_each_member's_sign": {"agree": 2, "disagree": 0}, "on_each_pair's_order": {"agree": 0, "disagree": 0, "too_close_to_tell": 1}}, "all methods": {"on_each_member's_sign": {"agree": 2, "disagree": 0}, "on_each_pair's_order": {"agree": 0, "disagree": 0, "too_close_to_tell": 1}}, "HSE06-D3(BJ) against r²SCAN+rVV10": {"on_each_member's_sign": {"agree": 2, "disagree": 0}, "on_each_pair's_order": {"agree": 0, "disagree": 0, "too_close_to_tell": 1}, "mean_difference": -0.205, "mean_absolute_difference_as_percent_of_the_mean_size": 6.3, "mean_absolute_difference_in_changes_between_members_as_percent_of_their_mean_size": null}, "rev-vdW-DF2 against r²SCAN+rVV10": {"on_each_member's_sign": {"agree": 2, "disagree": 0}, "on_each_pair's_order": {"agree": 0, "disagree": 0, "too_close_to_tell": 1}, "mean_difference": -0.315, "mean_absolute_difference_as_percent_of_the_mean_size": 9.7, "mean_absolute_difference_in_changes_between_members_as_percent_of_their_mean_size": null}, "CCSD(T) on a cluster against r²SCAN+rVV10": {"on_each_member's_sign": {"agree": 2, "disagree": 0}, "on_each_pair's_order": {"agree": 0, "disagree": 0, "too_close_to_tell": 1}, "mean_difference": -0.12, "mean_absolute_difference_as_percent_of_the_mean_size": 3.7, "mean_absolute_difference_in_changes_between_members_as_percent_of_their_mean_size": null}, "RPBE against r²SCAN+rVV10": {"on_each_member's_sign": {"agree": 2, "disagree": 0}, "on_each_pair's_order": {"agree": 0, "disagree": 0, "too_close_to_tell": 1}, "mean_difference": -0.56, "mean_absolute_difference_as_percent_of_the_mean_size": 17.2, "mean_absolute_difference_in_changes_between_members_as_percent_of_their_mean_size": null}, "ωB97M-V on a cluster against r²SCAN+rVV10": {"on_each_member's_sign": {"agree": 2, "disagree": 0}, "on_each_pair's_order": {"agree": 0, "disagree": 0, "too_close_to_tell": 1}, "mean_difference": -0.005, "mean_absolute_difference_as_percent_of_the_mean_size": 0.2, "mean_absolute_difference_in_changes_between_members_as_percent_of_their_mean_size": null}}}]}